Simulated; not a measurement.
{"formula": "TiPd12Au3", "space_group": "P4/mmm", "property": "relaxed structure and formation energy", "method": {"name": "r²SCAN", "program": "dft", "known_error": "On alloys and other crystals with few anions or none in our tests, it missed measured formation enthalpies by 0.05 eV per atom and volumes by 1.5% on average. Its competing phases and elements may have used any of our builds. Put on one zero, their energies agreed within 0.13 meV per atom in nine of ten, but about one magnetic run in fifty ended in another state."}, "notes": ["A learned potential took the relaxation's first steps, and DFT finished it. No distortion of lower symmetry was looked for, except any that an order of spins or orbitals brings, so the crystal may be unstable against one.", "The values with spin–orbit coupling rest on a further run, with no atom moved and the spins started along c. All the others leave it out.", "The hull is built from a list of measured and predicted phases of these elements, in the same method. Most of those were relaxed by a learned potential and then loosely by DFT, which in a few left the potential's cell as it was.", "In our tests the cohesive energies of 22 transition metals missed by 0.4 eV per atom on average, and a compound carries its elements' errors in proportion.", "The states at the Fermi level are averaged over about 0.1 eV.", "A label such as Pd1 counts that element's sites, in the structure's order.", "The formation energy is relative to ω-Ti (lower in r²SCAN than its usual form), fcc Pd (ferromagnetic in r²SCAN, unlike the real metal; the moments lower that metal by about 10 meV per Pd atom) and fcc Au.", "Our list of phases has no other structure of this formula, so none was compared."], "caution": "Some of these results are doubtful; see the notes after them.", "values": {"formation_energy_eV_per_atom": -0.227, "energy_above_hull_meV_per_atom": 15, "cohesive_energy_eV_per_atom": 4.24, "band_gap_eV": 0.0, "states_at_fermi_level_per_eV_per_atom": 0.99, "unenhanced_sommerfeld_coefficient_mJ_per_K2_per_mol_of_atoms": 2.33, "density_g_per_cm3": 12.95, "volume_Å3_per_atom": 15.35, "magnetic_order": "ferromagnetic", "kind_of_order_is_decided_in_this_method": false, "net_moment_μB_per_formula_unit": 0.8, "formation_energy_with_spin_orbit_eV_per_atom": -0.231, "band_gap_with_spin_orbit_eV": 0.0, "states_at_fermi_level_with_spin_orbit_per_eV_per_atom": 1.03, "dimensions_of_bonding": 3, "is_polar": false, "nearest_neighbours_Å": {"Pd–Pd": 2.71, "Ti–Pd": 2.71, "Pd–Au": 2.79}, "neighbours": {"Ti": "12 Pd (8 at 2.71 and 4 at 2.79 Å) [cuboctahedron]", "Pd1": "8 Pd at 2.71 Å and 4 Ti at 2.79 Å [cuboctahedron]", "Pd2, Pd3 and Pd5": "4 Au at 2.79 to 2.81 Å and 8 Pd at 2.79 to 2.83 Å [cuboctahedron]", "Pd4": "2 Ti at 2.71 Å, 8 Pd (2 at 2.71, 4 at 2.79 and 2 at 2.83 Å) and 2 Au at 2.84 Å [cuboctahedron]", "Au1 and Au2": "12 Pd at 2.79 to 2.84 Å [cuboctahedron]"}, "shortest_distances_of_other_pairs_Å": {"Ti–Au": 3.91, "Ti–Ti": 3.94, "Au–Au": 3.94}, "lowest_mixture_of_other_formulas": [{"formula": "TiPd8", "space_group": "I4/mmm", "share_of_atoms": 0.562, "formation_energy_eV_per_atom": -0.357, "structure_is_by_analogy": true}, {"formula": "PdAu", "space_group": "I4_1/amd", "share_of_atoms": 0.312, "formation_energy_eV_per_atom": -0.111, "structure_is_from": "our own calculations"}, {"formula": "Pd3Au", "space_group": "Pm-3m", "share_of_atoms": 0.125, "formation_energy_eV_per_atom": -0.055, "structure_is_from": "the Materials Project"}], "energy_above_that_mixture_meV_per_atom": 15}, "structure": {"cell": {"a": 3.943, "c": 15.802}, "sites": [["Ti", "1a", 0, 0, 0], ["Pd", "1c", 0.5, 0.5, 0], ["Pd", "1d", 0.5, 0.5, 0.5], ["Pd", "2h", 0.5, 0.5, 0.2462], ["Pd", "4i", 0, 0.5, 0.1179], ["Pd", "4i", 0, 0.5, 0.374], ["Au", "1b", 0, 0, 0.5], ["Au", "2g", 0, 0, 0.2473]], "relaxed_in": "r²SCAN", "before_relaxation": {"source": "a calculated one from the Alexandria database", "space_group": "P4/mmm", "cell": {"a": 3.981, "c": 15.969}, "sites": [["Ti", "1a", 0, 0, 0], ["Pd", "1c", 0.5, 0.5, 0], ["Pd", "1d", 0.5, 0.5, 0.5], ["Pd", "2h", 0.5, 0.5, 0.2461], ["Pd", "4i", 0, 0.5, 0.1177], ["Pd", "4i", 0, 0.5, 0.3738], ["Au", "1b", 0, 0, 0.5], ["Au", "2g", 0, 0, 0.2471]]}}, "notes_on_the_results": {"notes": ["The magnetic order is undecided, since the lowest states are too close to rank with confidence. DFT often gives a metal weak moments that the real one lacks, so this one's may not be real."]}, "run_times": {"relaxation_and_ground_state": ["The learned potential PET-MAD, first guess at the structure, which DFT may not use (16 atoms): 10 s on 4 vCPUs (AMD EPYC).", "r²SCAN single point, 3 runs (16 atoms): from 18 s (32 k-points, spin-polarised) to 53 s (196 k-points, spin-polarised, light settings) on 4 vCPUs (Intel Xeon), summing to 96 s.", "r²SCAN single point, 13 runs (spin-polarised): from 12 s (16 atoms, 243 k-points, light settings) to 3.6 min (32 atoms, 128 k-points, light settings) on 16 vCPUs, summing to 12 min.", "r²SCAN relaxation (16 atoms, 196 k-points, spin-polarised, 5 steps): 24 s on 16 vCPUs (AMD EPYC).", "r²SCAN single point with band energies (16 atoms, 1,152 k-points, bands at 111 k-points, spin-polarised): 46 s on 16 vCPUs (AMD EPYC).", "r²SCAN single point with density of states (16 atoms, 98 k-points, 784-point k-mesh for the density of states, spin-polarised): 19 s on 16 vCPUs (AMD EPYC).", "r²SCAN+SOC single point with density of states (16 atoms, 98 k-points, 784-point k-mesh for the density of states): 91 s on 16 vCPUs (AMD EPYC).", "Together these used 4.0 vCPU-hours."]}}